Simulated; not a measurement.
{"formula": "C7H7CoNO6", "space_group": "C2/c", "property": "band gap and magnetic moments under pressure", "method": {"name": "r²SCAN+rVV10, from cells of slightly less and more volume with the shape and atoms relaxed, at 0 K", "program": "dft", "known_error": "In our tests of r²SCAN on nine mostly stiff crystals without moments, the gap's dE/d ln V was on average 1.0 eV from the measured one and its dE/dP 7 meV per GPa, though a soft crystal's error per GPa can be many times that, and those tests say nothing of a magnet's slopes."}, "notes": ["Its molecules, chains or layers are only weakly bound to one another, so the modulus, and any slope per GPa, is rough.", "The remaining notes are on the crystal's structure and ground state.", "Without a U, the gap in r²SCAN+rVV10 of a compound with moments on an open d shell can be several times too narrow.", "r²SCAN+rVV10 can choose the wrong magnetic order, or give one to a crystal that really has none."], "structure": {"cell": {"a": 9.773, "b": 11.949, "c": 7.216, "beta": 105.64}, "sites": [["N", "4e", 0, 0.1544, 0.25], ["H", "4e", 0, 0.8301, 0.25], ["H", "8f", 0.0656, 0.3966, 0.6109], ["H", "8f", 0.1132, 0.2718, 0.5975], ["H", "8f", 0.2029, 0.1454, 0.2187], ["Co", "4e", 0, 0.3354, 0.25], ["C", "4e", 0, 0.9208, 0.25], ["C", "8f", 0.1141, 0.0966, 0.2357], ["C", "8f", 0.1201, 0.0198, 0.7401], ["C", "8f", 0.2459, 0.4224, 0.2643], ["O", "8f", 0.0358, 0.3252, 0.5451], ["O", "8f", 0.1306, 0.4764, 0.2215], ["O", "8f", 0.253, 0.1796, 0.6908]], "relaxed_in": "r²SCAN+rVV10", "starting_structure": "a measured one from the Crystallography Open Database"}, "values": {"gap_slope_with_pressure_meV_per_GPa": -131, "gap_slope_with_log_volume_eV": 3.13, "least_direct_gap_slope_with_log_volume_eV": 3.1, "log_moment_slope_with_log_volume": -0.06, "hydrostatic_bulk_modulus_GPa": 23.9}, "ground_state": {"method": "r²SCAN+rVV10", "program": "dft", "energy_above_hull_meV_per_atom": 146, "band_gap_eV": 1.79, "magnetic_order": "antiferromagnetic"}, "notes_on_the_results": {"notes": ["With 2% less and more volume (steps of 0.02 in ln V), and the shape and atoms relaxed, in the same magnetic order, the pressure changes by +0.53 and −0.43 GPa, which is a bulk modulus of 23.9 GPa. Each 1% of volume changes a by 0.05%, b by 0.03% and c by 0.95%, and the angles too.", "The r²SCAN+rVV10 gap changes by −66 meV when squeezed and by +59 meV when stretched, so dE/d ln V is 3.13 eV and dE/dP is −130.6 meV per GPa.", "The least direct gap changes by −66 meV when squeezed and by +58 meV when stretched, so its dE/d ln V is 3.10 eV and its dE/dP is −129.7 meV per GPa.", "The integral of the spin density's size, which is 0.14 μB per atom, changes by +0.12% when squeezed and by −0.12% when stretched, so d ln m/d ln V is −0.06."]}, "run_times": {"this_property": ["r²SCAN+rVV10 relaxation in a fixed cell, 9 runs (44 atoms, 96 k-points, spin-polarised): from 46 s (2 steps) to 2.5 min (7 steps) on 16 vCPUs (AMD EPYC), summing to 15 min.", "r²SCAN+rVV10 single point with band energies, 3 runs (44 atoms, 96 k-points, bands at 36 k-points, spin-polarised): 40 to 49 s each on 16 vCPUs (AMD EPYC), summing to 2.3 min.", "Together these used 4.5 vCPU-hours."]}}